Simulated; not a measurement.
{"formula": "SbAsSe3", "space_group": "Pnma", "property": "point defect", "of": {"defect": "F on Se's site", "site": ["Se", "4c", 0.1656, 0.25, 0.9725]}, "method": {"name": "r²SCAN+rVV10 supercell at one k-point, searched from several starting structures in PBEsol, corrected for its size, and set against HSE06's band edges", "program": "VASP 6.6.1, with our DFT code for the band edges and the permittivity, and pydefect 0.10.1 for the correction"}, "notes": ["Charges from +1 to −1 were calculated, in a supercell of 60 atoms whose images lie 9.6 Å apart. There, at one mean-value k-point, away from Γ, VASP relaxed 13 defect structures with PBEsol, and then, with r²SCAN+rVV10, the best at each charge that the defect held. A relaxation stops, often at its first step in the second functional, once it is predicted to gain under 4 meV more in the first or 8 meV in the second, and that gain is counted. One that runs out of steps may have up to 50 meV left. The size correction (after Kumagai and Oba) uses a static permittivity of 23 to 132 by axis. Of three sites it is on the one that is lowest at a charge of +1, by 0.03 and 0.17 eV in PBEsol. Its other charges were started only there, and on another site its levels may differ.", "F₂ is taken as no richer than at 1000 K and 1 bar, and all else is at 0 K.", "Only the nearest neighbours are listed, so longer bonds may be left out.", "The remaining notes are on the crystal's structure and ground state.", "Without spin–orbit coupling, a narrow gap in r²SCAN+rVV10 of a compound of Sb, Te, Hg or Tl can be too wide as well as too narrow."], "structure": {"cell": {"a": 9.62, "b": 3.872, "c": 13.866}, "sites": [["Sb", "4c", 0.0293, 0.25, 0.1361], ["As", "4c", 0.1468, 0.25, 0.555], ["Se", "4c", 0.1656, 0.25, 0.9725], ["Se", "4c", 0.2991, 0.25, 0.7099], ["Se", "4c", 0.5023, 0.25, 0.1199]], "relaxed_in": "r²SCAN+rVV10", "starting_structure": "a calculated one from the Alexandria database"}, "values": {"host_band_gap_eV": 0.93, "stable_charges": [1, -1], "transition_levels": [{"charges": "+1/-1", "above_valence_band_eV": 0.79, "below_conduction_band_eV": 0.14}], "formation_energy_with_fermi_level_at_valence_band_top_eV": {"+1": 0.07, "-1": 1.65}, "formation_energy_with_fermi_level_in_mid_gap_eV": 0.53, "growth_for_these_energies": {"favours_the_defect": "most", "chemical_potentials_from_elements_at_0_K_eV": {"F": -3.22, "Se": -0.23}, "in_equilibrium_with": ["the phases into which the crystal would decompose, in its place", "elemental As", "solid As₂Se₃ from the Materials Project", "solid Sb₂Se₃ from the Materials Project", "solid SbF₃ from the Materials Project"]}}, "ground_state": {"method": "r²SCAN+rVV10", "program": "our DFT code", "energy_above_hull_meV_per_atom": 14, "magnetic_order": "none"}, "notes_on_the_results": {"notes": ["Aligned by the mean electrostatic potential, HSE06's valence-band top lies 0.14 eV below r²SCAN+rVV10's, and its conduction-band bottom 0.14 eV above r²SCAN+rVV10's, whose gap is 0.65 eV with the supercell's settings. These values leave out spin–orbit coupling, which narrows the ground state's gap by 0.03 eV. Unless it is said below, a deep level stays put while those edges move, so its depth changes by that edge's shift.", "The level (+1/−1) takes more than one electron at once (negative U), and there the charge 0 lies 0.14 eV higher by a hydrogen-like estimate.", "At a charge of +1, it has 2 Sb at 2.02 to 3.26 Å and 2 As at 2.98 Å, where Se had 3 Sb at 2.62 to 3.09 Å and 2 As at 2.88 Å (of which 1 Sb is now 3.30 Å away), and lies 0.8 Å off the site. At a charge of −1, it has 3 Sb at 2.19 to 2.67 Å, where Se had 3 Sb at 2.62 to 3.09 Å and 2 As at 2.88 Å (of which 2 As are now 3.51 to 3.79 Å away), and lies 1.1 Å off the site.", "These energies put the crystal 14 meV per atom above its competing phases of other formulas, which is within the functional's error, so it is taken as level with them, which narrows the chemical potentials' range or fixes them."], "on_the_method": {"known_error": "Twenty donors' levels were 0.15 eV from measured ones on average, but the seven deeper than 0.1 eV were 0.4 off and the worst 1.4; formation energies were 0.5 eV off for Schottky and Frenkel pairs, nearly all in halides, and a like calculation of neutral oxygen vacancies was 0.8 eV off."}}, "run_times": {"this_property": ["Our DFT code, r²SCAN single point, 2 runs (20 atoms): 14 s (20 k-points) and 42 s (72 k-points) on 4 vCPUs.", "Our DFT code, r²SCAN single point with band energies (20 atoms, 48 k-points, bands at 75 k-points): 3 s on one H100 GPU.", "Our DFT code, r²SCAN single point with band energies, 4 runs (20 atoms, 48 k-points): from 17 s (bands at 17 k-points) to 67 s (bands at 24 k-points) on 4 vCPUs, summing to 2.1 min.", "Our DFT code, HSE06 single point with band energies (20 atoms, 32 k-points, bands at 9 k-points): 10 min on 32 vCPUs (Intel Xeon).", "Our DFT code, r²SCAN single point with band energies (20 atoms, 48 k-points, bands at 4 k-points): 35 s on 4 vCPUs (Intel Xeon 6975P-C).", "Our DFT code, r²SCAN DFPT Γ-point phonons, permittivity and Born charges with their ground state (20 atoms, 72 k-points, further k-points of its own for the field's response): 14 s on one H100 GPU.", "pydefect, finite-size charge corrections, 18 runs: 2 to 6 s each on 4 vCPUs (AMD EPYC), summing to 49 s.", "Its runs, timed or not, include those on the perfect crystal, and any on an element, but not those behind its hull of competing phases."]}}